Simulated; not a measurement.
{"formula": "Ca2BN2H", "space_group": "Pnma", "property": "orbital make-up of the electronic states", "method": {"name": "r²SCAN, with Löwdin's projections of the states", "program": "our DFT code", "known_error": "In our tests on 61 crystals, our DFT code and VASP agreed within 0.05 eV on a centre and 1 point on a share nine times in ten, but another choice of orbitals often changes a share by 10 to 60% of itself, and typically moves a centre by 0.1 eV, or by 0.3 for an early metal's d and 0.7 for a metal's p."}, "notes": ["Our DFT code projects the states on free atoms' orbitals, made orthogonal by Löwdin's method, and our own script averages over energy, so counts and shares are approximate.", "A shell's centre is the mean energy of the middle 80% of its filled states, over all its element's atoms, and its marks are the means around their 10% and 90% points. Its count includes its share of the bonds, so a formally empty shell has one too.", "What a shell has below the lowest energy that is counted, as in the 2s bands of N, O and F, is left out, so its count can be short.", "Energies are from the valence-band top, and states are counted down to −12 eV. A shell may have gaps between its marks, so its centre is a mean and needn't be a level. Weight in a distant band can pull a mark far out, and the centre too.", "The shares of the highest filled and the lowest empty state are means over any states that are degenerate with them. Those within 0.3 eV can differ, since a flatter band nearby can outweigh that state.", "The rest of the states lies in shells that aren't named, such as most elements' outer s, or in no orbital, as between the atoms. Most metals' empty p shells aren't projected on, so their neighbours' counts and shares take in part of that weight.", "The empty d shell of Ca is projected on for the shares, and not for the counts.", "The d shell of Ca is wide enough to take in part of the neighbours' states, so its weight in the filled states can be too high.", "The remaining notes are on the crystal's structure and ground state.", "The gap in r²SCAN is typically 20 to 30% too narrow, by our tests."], "structure": {"cell": {"a": 9.158, "b": 3.654, "c": 9.953}, "sites": [["Ca", "4c", 0.0264, 0.25, 0.1557], ["Ca", "4c", 0.1768, 0.25, 0.5241], ["B", "4c", 0.2344, 0.25, 0.8236], ["N", "4c", 0.1525, 0.25, 0.9359], ["N", "4c", 0.321, 0.25, 0.7171], ["H", "4c", 0.4592, 0.25, 0.104]], "relaxed_in": "r²SCAN", "starting_structure": "a measured one from the Crystallography Open Database"}, "values": {"filled_shells": {"B 2p": {"electrons_per_atom": 1.5, "centre_eV": -3.19, "lower_mark_eV": -4.0, "upper_mark_eV": -2.4}, "N 2p": {"electrons_per_atom": 4.5, "centre_eV": -2.33, "lower_mark_eV": -4.2, "upper_mark_eV": -0.5}, "H 1s": {"electrons_per_atom": 1.6, "centre_eV": -1.88, "lower_mark_eV": -3.2, "upper_mark_eV": -0.9}}, "shares_within_0.3_eV_of_the_valence_band_top_percent": {"N 2p": 80, "H 1s": 9, "Ca 3d": 8, "B 2p": 1, "the rest": 2}, "shares_within_0.3_eV_of_the_conduction_band_bottom_percent": {"Ca 3d": 74, "B 2p": 11, "N 2p": 9, "the rest": 6}, "shares_of_the_highest_filled_state_percent": {"N 2p": 93, "Ca 3d": 5, "the rest": 2}, "shares_of_the_lowest_empty_state_percent": {"Ca 3d": 74, "B 2p": 14, "N 2p": 9, "the rest": 3}}, "ground_state": {"method": "r²SCAN", "program": "our DFT code", "energy_above_hull_meV_per_atom": 0, "magnetic_order": "none"}, "run_times": {"this_property": ["Our DFT code, r²SCAN single point with density of states, 2 runs (24 atoms, 63 k-points, 540-point k-mesh for the density of states): 28 to 33 s each on 16 vCPUs (AMD EPYC).", "Of these, the runs added for the analysis of the shells (methods run: r²SCAN) used 7.5 vCPU-minutes.", "Of these, the runs added for the analysis of the band edges (methods run: r²SCAN) used 8.8 vCPU-minutes.", "A calculation may also rest on runs that weren't added for it."]}}